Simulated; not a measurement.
{"formula": "Y3CuAl3Ge2", "space_group": "P-62m", "property": "orbital make-up of the electronic states", "method": {"name": "r²SCAN, with Löwdin's projections of the states", "program": "our DFT code", "known_error": "In our tests on 61 crystals, our DFT code and VASP agreed within 0.05 eV on a centre and 1 point on a share nine times in ten, but another choice of orbitals often changes a share by 10 to 60% of itself, and typically moves a centre by 0.1 eV, or by 0.3 for an early metal's d and 0.7 for a metal's p."}, "notes": ["Our DFT code projects the states on free atoms' orbitals, made orthogonal by Löwdin's method, and our own script averages over energy, so counts and shares are approximate.", "A shell's centre is the mean energy of the middle 80% of its filled states, over all its element's atoms, and its marks are the means around their 10% and 90% points. Its count includes its share of the bonds, so a formally empty shell has one too.", "Energies are from the Fermi level, and states are counted down to −12 eV, or −17 for Y 4d, Al 3p, Ge 4s and Ge 4p. A shell may have gaps between its marks, so its centre is a mean and needn't be a level. Weight in a distant band can pull a mark far out, and the centre too.", "Densities of states are of both spins, and are converged to about 5%, except beside narrow peaks and in dips. Those at the Fermi level are averaged over about 0.1 eV, so beside a steep edge they take in its tail.", "The rest of the states lies in shells that aren't named, such as most elements' outer s, or in no orbital, as between the atoms. Most metals' empty p shells aren't projected on, so their neighbours' counts and shares take in part of that weight.", "The d shell of Y is wide enough to take in part of the neighbours' states, so its weight in the filled states and at the Fermi level can be too high."], "values": {"filled_shells": {"Y 4d": {"electrons_per_atom": 2.2, "centre_eV": -2.54, "lower_mark_eV": -7.0, "upper_mark_eV": -0.4}, "Cu 3d": {"electrons_per_atom": 9.7, "centre_eV": -3.87, "lower_mark_eV": -4.4, "upper_mark_eV": -3.1}, "Al 3p": {"electrons_per_atom": 2.2, "centre_eV": -3.4, "lower_mark_eV": -8.0, "upper_mark_eV": -0.9}, "Ge 4s": {"electrons_per_atom": 1.3, "centre_eV": -9.0, "lower_mark_eV": -10.1, "upper_mark_eV": -4.9}, "Ge 4p": {"electrons_per_atom": 3.0, "centre_eV": -2.92, "lower_mark_eV": -5.5, "upper_mark_eV": -1.2}}, "states_at_the_fermi_level_per_eV_per_atom": 0.37, "mean_states_per_eV_per_atom_in_ranges_from_the_fermi_level": {"−1.5 to 0 eV": 0.35, "−0.3 to 0 eV": 0.44, "0 to 0.3 eV": 0.36, "0 to 1.5 eV": 0.44}, "shares_at_the_fermi_level_percent": {"Y 4d": 51, "Al 3p": 19, "Ge 4p": 15, "Cu 3d": 4, "Ge 4s": 1, "the rest": 10}, "states_at_the_fermi_level_per_eV_per_atom_of_its_element": {"Y 4d": 0.57, "Cu 3d": 0.15, "Al 3p": 0.21, "Ge 4s": 0.019, "Ge 4p": 0.25}}, "structure": {"cell": {"a": 6.996, "c": 4.164}, "sites": [["Y", "3f", 0.4027, 0, 0], ["Cu", "1a", 0, 0, 0], ["Al", "3g", 0.7698, 0, 0.5], ["Ge", "2d", "1/3", "2/3", 0.5]], "relaxed_in": "r²SCAN", "starting_structure": "a calculated one from the Alexandria database"}, "ground_state": {"method": "r²SCAN", "program": "our DFT code", "energy_above_hull_meV_per_atom": 0, "magnetic_order": "none"}, "notes_on_the_results": {"notes": ["Within 1.5 eV of the Fermi level the density of states, per eV and atom and averaged over about 0.1 eV, is highest (0.90) at +1.40 eV. Within 1.5 eV of the Fermi level it is lowest (0.15) at −0.95 eV."]}, "run_times": {"this_property": ["Our DFT code, r²SCAN single point with density of states (9 atoms, 324 k-points, 1,936-point k-mesh for the density of states): 16 s on 16 vCPUs (AMD EPYC)."]}}